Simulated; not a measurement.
{"formula": "Mn3B4", "space_group": "Immm", "property": "optical response and colour of a metal", "method": {"name": "r²SCAN", "program": "dft", "known_error": "In our tests on 21 metals, its reflectance near 633 nm missed the measured one by 4 percentage points in the median, but by 19 to 28 in copper, TiN and AuAl₂, and in an earlier test by 38 in VN."}, "notes": ["The spectrum is that of independent particles, without local fields or spin–orbit coupling. The free electrons' damping isn't calculated, but taken as 0.1 eV. The transitions between bands are smeared by 0.1 eV, and their lifetimes, which would smooth peaks and dips, are left out.", "A reflectance is a flat surface's at normal incidence, and the colour is that of its mirror reflection in daylight. They and ε are means over polarisations. The film is free-standing and has that mean ε, and the sunlight is AM1.5G. The sphere is far smaller than the wavelength, and a value for a range is a mean over photon energy.", "These are the figures of the magnetic order that is given, and can change much with that order. The plasma energy and colour can be far off if the moments are false.", "The lowest plasmon is taken as the first energy at which ε₁ rises through zero with an ε₂ under 2, or under 5 if that zero is sharp.", "The remaining notes are on the crystal's structure and ground state.", "r²SCAN can give a metal moments that are too large, or that the real one lacks, and can choose the wrong order."], "values": {"unscreened_plasma_energy_of_free_electrons_eV": 3.92, "least_unscreened_plasma_energy_over_polarisations_eV": 3.13, "polarisation_of_plasmon_and_onset": "along b", "lowest_plasmon_eV": null, "interband_onset_eV": null, "reflectance_percent": {"450 nm": 48, "550 nm": 51, "633 nm": 53, "650 nm": 53}, "permittivity_at_633_nm": {"ε1": 1.2, "ε2": 20}, "interband_ε2": {"0.5 eV": 57, "0.75 eV": 40, "1 eV": 31, "1.25 eV": 26, "1.5 eV": 24, "2 eV": 20, "3 eV": 12, "5 eV": 8.8}, "colour_CIELAB": {"L*": 77, "a*": -1, "b*": 3, "C*": 3}, "sunlight_absorbed_by_an_opaque_piece_percent": 44, "daylight_through_a_10_nm_film_percent": 24, "width_of_hyperbolic_range_eV": 0.0, "absorption_of_a_small_sphere_in_water_um2_per_um3": {"400 to 700 nm": 16, "700 to 1350 nm": 5.5}, "mean_interband_ε2_from_800_to_2500_nm": 34}, "structure": {"cell": {"a": 2.943, "b": 3.002, "c": 12.874}, "sites": [["Mn", "2a", 0, 0, 0], ["Mn", "4j", 0.5, 0, 0.1873], ["B", "4i", 0, 0, 0.4334], ["B", "4j", 0.5, 0, 0.3585]], "relaxed_in": "r²SCAN", "starting_structure": "a measured one from the Crystallography Open Database"}, "ground_state": {"method": "r²SCAN", "program": "dft", "energy_above_hull_meV_per_atom": 20, "magnetic_order": "ferromagnetic"}, "notes_on_the_results": {"notes": ["The free electrons' plasma energy is 3.92 eV (4.2 along a, 4.4 along b and 3.1 along c). The plasmon is given for light polarised along b, where the crystal conducts best. That polarisation's ε₁ first rises through zero at 1.19 eV, but with an ε₂ of 25 that is too damped to count as a plasmon. That polarisation has no plasmon up to 24 eV.", "For light polarised along b, the ε₂ of the transitions between bands is already over 1 at 0.3 eV, the lowest energy that is looked at, so no onset is given.", "At 633 nm, depending on the polarisation, it reflects 52% along a, 54% along b and 52% along c, a contrast of 2 points.", "The absorption of a small sphere of it in water has no strong, clear peak between 0.5 and 5 eV, but rises to 49 μm² per μm³ by 5 eV. The sphere's plasmon needs ε₁ near −3.5 and a small ε₂.", "From 6.91 eV to 8 eV, the highest that is looked at, ε₁ is negative for one polarisation and positive for another, and that is the widest of several such stretches. But to count as hyperbolic it has to be larger in size than ε₂ in both, and no such range is 0.05 eV wide. Within that stretch it comes nearest at 7.48 eV, where ε is −0.14 + 7.2i along a, −1.7 + 6.9i along b and 2.0 + 6.7i along c."]}, "run_times": {"this_property": ["r²SCAN single point with independent-particle optics (7 atoms, 1,600 k-points, 37 empty bands, spin-polarised): 3.5 min on 16 vCPUs (Intel Xeon)."]}}